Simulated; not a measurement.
{"formula": "Gd2ZnSb4", "space_group": "P-4m2", "property": "Bader charges", "method": {"name": "r²SCAN+rVV10, with Bader's analysis of the density", "program": "our DFT code", "known_error": "In our tests on over 100 crystals, our DFT code's and VASP's mean charges of an element differed by 0.01 e in the median, and by about 0.3 e at most, in perchlorates, where our DFT code's match a calculation with all the electrons."}, "notes": ["Sites are numbered by element in the order of the structure's list, and are given only where an element's atoms differ by 0.05 e or more.", "A Bader charge is not an oxidation state: in a salt it's usually smaller, and in an alloy it also counts how the atoms share the space.", "Our own script averages the atoms' charges, and gives any maximum of the density on a bond between two like atoms of a non-metal or metalloid to those atoms.", "Electrons between the atoms, as in an electride, count as an atom's unless the density has a maximum there.", "The values leave out spin–orbit coupling."], "caution": "The crystal's structure or ground state is in some doubt; see the notes after the results.", "structure": {"cell": {"a": 4.299, "c": 9.934}, "sites": [["Gd", "2g", 0, 0.5, 0.2507], ["Zn", "1a", 0, 0, 0], ["Sb", "1c", 0.5, 0.5, 0.5], ["Sb", "1d", 0, 0, 0.5], ["Sb", "2g", 0, 0.5, 0.8452]], "relaxed_in": "r²SCAN+rVV10", "starting_structure": "a calculated one, made by putting other elements into a structure from the Materials Project or the Crystallography Open Database and relaxing it with the learned potential PET-OMat"}, "values": {"mean_charges_e": {"Gd": 1.55, "Zn": 0.05, "Sb": -0.79}, "charges_of_unlike_sites_e": {"Sb1": -0.56, "Sb2": -0.56, "Sb3": -1.02}, "mean_basin_volumes_Å3": {"Gd": 18.8, "Zn": 16.8, "Sb": 32.3}}, "ground_state": {"method": "r²SCAN+rVV10", "program": "our DFT code", "energy_above_hull_meV_per_atom": 0, "magnetic_order": "antiferromagnetic"}, "notes_on_the_results": {"notes": ["The remaining notes are on the crystal's structure and ground state.", "r²SCAN+rVV10 can choose the wrong magnetic order in a metal."]}, "run_times": {"this_property": ["Our DFT code, r²SCAN+rVV10 single point with Bader charges (28 atoms, 128 k-points, spin-polarised): 3.5 min on 16 vCPUs (Intel Xeon)."]}}